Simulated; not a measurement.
{"formula": "KPb2Cl5", "space_group": "P2_1/c", "property": "an insulator's quasiparticle gap, as photoemission measures it", "method": {"name": "G₀W₀, starting from the crystal as relaxed in r²SCAN+rVV10", "program": "dft", "settings": {"start": "HSE06"}, "as_run": ["G₀W₀ from HSE06, by the DFT code, on the structure that r²SCAN+rVV10 relaxed in the DFT code, with the screening's full dependence on frequency and without spin–orbit coupling or phonons."], "by_quantity": ["band gap, least direct gap: G₀W₀ from HSE06"], "in_general": "One step of many-body perturbation theory corrects a starting functional's band edges for screened exchange and correlation. Excitons, phonons and spin–orbit coupling, which usually lower absorption edges, are left out. Started from r²SCAN it averaged 0.1 eV above 24 simple solids' measured gaps, and started from HSE06 0.3, scattering by 0.2. From r²SCAN, shallow filled d levels left gaps too narrow, by 1.4 eV in CuCl and 0.5 in ZnO, probably partly because our basis is incomplete. The DFT code calculates the quasiparticle levels. Our own scripts extrapolate them in plane waves and k-points, interpolate the corrections onto the crystal's denser bands, and for heavy atoms may estimate spin–orbit coupling from its effect in r²SCAN."}, "notes": ["G₀W₀ from HSE06, by the DFT code, on the structure that r²SCAN+rVV10 relaxed in the DFT code, with the screening's full dependence on frequency and without spin–orbit coupling or phonons."], "structure": {"cell": {"a": 8.81, "b": 7.871, "c": 12.409, "beta": 89.98}, "sites": [["K", "4e", 0.0088, 0.0513, 0.3302], ["Pb", "4e", 0.2449, 0.5689, 0.4931], ["Pb", "4e", 0.5065, 0.0124, 0.3248], ["Cl", "4e", 0.0422, 0.1786, 0.0843], ["Cl", "4e", 0.2638, 0.6891, 0.7222], ["Cl", "4e", 0.2702, 0.156, 0.8113], ["Cl", "4e", 0.2747, 0.5386, 0.9988], ["Cl", "4e", 0.4571, 0.1671, 0.0978]], "relaxed_in": "r²SCAN+rVV10", "starting_structure": "a measured one from the Crystallography Open Database"}, "values": {"band_gap_by_G₀W₀_from_HSE06_in_eV": 5.81, "least_direct_gap_by_G₀W₀_from_HSE06_in_eV": 5.96, "excess_of_the_least_direct_gap_over_the_band_gap_by_G₀W₀_from_HSE06_in_eV": 0.14}, "notes_on_the_results": {"notes": ["Band gap by G₀W₀: 5.81 eV, indirect, from Γ to the zone-boundary point k = (0, 0.5, 0.5). The least direct gap is 5.96 eV, at a point near k = (0.06, 0.25, 0.2). Here k is in the reciprocal axes of the conventional cell.", "In HSE06, G₀W₀'s two edge states lie 4.61 eV apart. With bare exact exchange in place of HSE06's exchange and correlation they would lie 10.7 eV apart, so screening takes back 4.9 eV. The quasiparticles' weights Z are 0.80 at the top and 0.84 at the bottom.", "Convergence: 8 k-points, with the screening and the empty bands cut off at 100 eV, give an unconverged 5.54 eV. Extrapolating the mesh, from 4 and 8 points, changes that by −0.01 eV. Extrapolating the basis, by runs with harder PAW files and cutoffs of up to 260 eV on a coarser mesh, from r²SCAN, and by a remainder that is fitted to higher cutoffs in small cells, changes it by +0.29 eV. The numerical error is about ±0.07 eV, mostly from the basis.", "Spin–orbit coupling narrows r²SCAN's gap by 0.67 eV."], "on_the_method": {"caveats": ["The numerical error is about ±0.07 eV, mostly from the basis."], "uncertainty_of_the_calculation": {"band gap": "0.07 eV"}}}, "run_times": {"this_calculation": ["G₀W₀@HSE06 quasiparticle energies with their ground state, 2 runs (32 atoms, 2,098 bands, 100 eV screening cutoff): 25 min (4 k-points) and 6.9 h (8 k-points) on 60 vCPUs.", "G₀W₀@r²SCAN quasiparticle energies with their ground state (32 atoms, 1 k-point, 2,098 bands, 100 eV screening cutoff): 13 min on 4 vCPUs (AMD EPYC).", "G₀W₀@r²SCAN quasiparticle energies with their ground state (32 atoms, 1 k-point, 2,278 bands, 105 eV screening cutoff): 8.1 min on 16 vCPUs (Intel Xeon).", "G₀W₀@r²SCAN quasiparticle energies with their ground state, 2 runs (32 atoms, 1 k-point): 11 min (4,318 bands, 165 eV screening cutoff) and 59 min (8,368 bands, 260 eV screening cutoff) on 60 vCPUs (Intel Xeon).", "r²SCAN+rVV10 single point with band energies (32 atoms, 18 k-points, bands at 1 k-point): 30 s on 16 vCPUs (AMD EPYC).", "r²SCAN single point, 2 runs (32 atoms): 13 s (48 k-points) and 26 s (18 k-points) on 16 vCPUs (Intel Xeon).", "r²SCAN single point with band energies, 4 runs (32 atoms, 18 k-points): from 10 s (bands at 4 k-points) to 74 s (bands at 45 k-points) on 16 vCPUs, summing to 2.6 min.", "r²SCAN+SOC single point with band energies (32 atoms, 18 k-points, with a search for the band edges over many further k-points): 62 min on 16 vCPUs (AMD EPYC).", "Together these used 526 vCPU-hours."]}}